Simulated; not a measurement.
{"formula": "GeTe2O6", "space_group": "C2/c", "property": "effective masses", "method": {"name": "r²SCAN without spin–orbit coupling or phonons, as the bare bands' conductivity masses, averaged over each edge's carriers at 300 K", "program": "The DFT code and BoltzTraP2 26.3.1", "known_error": "We have no test on bands as narrow as its holes', whose masses depend strongly on the functional, and whose real carriers often hop as small polarons, while in our tests the electrons' masses of 12 semiconductors were 8% off HSE06's."}, "notes": ["A carrier's mass is the harmonic mean over directions.", "The distance to the next band is the least at one k-point, among the states within 0.1 eV of the edge.", "Spin–orbit coupling on its heavy atoms can change the masses markedly.", "Coordinates of k are in the reciprocal axes of the conventional cell.", "The remaining notes are on the crystal's structure and ground state.", "The gap in r²SCAN is typically 20 to 30% too narrow, by our tests."], "structure": {"cell": {"a": 10.451, "b": 9.842, "c": 9.033, "beta": 124.97}, "sites": [["Ge", "4e", 0, 0.1969, 0.25], ["Te", "8f", 0.1618, 0.4714, 0.5273], ["O", "8f", 0.0858, 0.4884, 0.6714], ["O", "8f", 0.0966, 0.2872, 0.4555], ["O", "8f", 0.1415, 0.1005, 0.2534]], "relaxed_in": "r²SCAN", "starting_structure": "a calculated one from the Alexandria database"}, "values": {"electron_mass_mₑ": 2.4, "electron_masses_by_direction_mₑ": {"at 8° from c": 2.0, "along b": 2.6, "at 8° from the normal to the bc plane": 2.8}, "electron_density_of_states_mass_mₑ": 5.6, "effective_density_of_conduction_states_at_300_K_per_cm3": 3.3e+20, "conduction_bottom_at": "near k = (0.57, 0, −0.2)", "distance_to_the_next_conduction_band_eV": 0.0, "hole_mass_mₑ": 3.5, "hole_masses_by_direction_mₑ": {"at 5° from c": 1.9, "at 5° from the normal to the bc plane": 5.9, "along b": 6.4}, "hole_density_of_states_mass_mₑ": 3.7, "effective_density_of_valence_states_at_300_K_per_cm3": 1.8e+20, "valence_top_at": "zone-boundary point k = (0, 1, 0)", "distance_to_the_next_valence_band_eV": 0.32}, "ground_state": {"method": "r²SCAN", "program": "dft", "energy_above_hull_meV_per_atom": 106, "magnetic_order": "none"}, "notes_on_the_results": {"notes": ["The remaining notes are on the crystal's structure and ground state.", "The crystal lies 106 meV per atom above another structure of this formula, a measured one (COD 2017124) in space group P2_1/c."]}, "run_times": {"this_property": ["r²SCAN single point with band energies, 6 runs (18 atoms, 32 k-points): from 12 s (bands at 44 k-points) to 41 s (bands at 320 k-points) on 16 vCPUs (AMD EPYC), summing to 2.4 min.", "r²SCAN single point with band energies (18 atoms, 32 k-points, bands at 1 k-point): 12 s on 4 vCPUs (AMD EPYC).", "BoltzTraP2, band interpolation and Boltzmann transport (18 atoms, 6 bands, 729 irreducible k-points): 25 s on 4 vCPUs (AMD EPYC).", "Together these used 40 vCPU-minutes."]}}